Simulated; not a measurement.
{"formula": "GeSi", "space_group": "F-43m", "property": "elastic stiffness", "method": {"name": "r²SCAN, from the stresses under strains of about 1% with the atoms relaxed, at 0 K", "program": "dft", "known_error": "In our tests of r²SCAN on semiconductors and insulators without moments, the bulk modulus was typically 6% from the measured one (167 crystals), and the shear modulus 4%, mostly too high (57)."}, "notes": ["The constants are the independent ones, in Voigt's notation.", "The first three moduli are a polycrystal's, as Hill's means of Reuss's and Voigt's bounds, and they give the sound speeds and the Debye temperature. The hydrostatic bulk modulus is a single crystal's, in the limit of zero pressure. The minimum conductivity is Cahill's estimate of what vibrations alone would carry in the same solid fully disordered, at high temperature, and isn't the crystal's.", "An elastically stable crystal can still have unstable vibrations."], "structure": {"cell": {"a": 5.545}, "sites": [["Ge", "4a", 0, 0, 0], ["Si", "4c", 0.25, 0.25, 0.25]], "relaxed_in": "r²SCAN", "starting_structure": "a calculated one from the Materials Project"}, "values": {"bulk_modulus_GPa": 84.4, "shear_modulus_GPa": 63.9, "young_modulus_GPa": 153, "poisson_ratio": 0.2, "elastically_stable": true, "elastic_constants_GPa": {"C11": 149, "C12": 52.1, "C44": 76.9}, "density_g_per_cm3": 3.92, "hydrostatic_bulk_modulus_GPa": 84.4, "bulk_modulus_bounds_GPa": [84.4, 84.4], "shear_modulus_bounds_GPa": [62.2, 65.5], "universal_anisotropy_index": 0.26, "bulk_over_shear_modulus": 1.32, "young_moduli_along_x_y_z_GPa": [122, 122, 122], "linear_compressibilities_along_x_y_z_per_TPa": [3.95, 3.95, 3.95], "longitudinal_sound_speed_km_per_s": 6.57, "transverse_sound_speed_km_per_s": 4.03, "mean_sound_speed_km_per_s": 4.45, "debye_temperature_K": 478, "minimum_lattice_thermal_conductivity_W_per_m_K": 1.1}, "ground_state": {"method": "r²SCAN", "program": "dft", "energy_above_hull_meV_per_atom": 13, "magnetic_order": "none"}, "notes_on_the_results": {"notes": ["The remaining notes are on the crystal's structure and ground state.", "At its size, the gap in r²SCAN is typically 20 to 40% too narrow, by our tests, and can be under half the real one."]}, "run_times": {"this_property": ["r²SCAN relaxation in a fixed cell for the elastic constants, 2 runs (2 atoms, 11×11×11 k-mesh, 3 steps): 7 to 10 s each on 4 vCPUs (AMD EPYC)."]}}